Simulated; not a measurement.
{"formula": "VIrCuGa", "space_group": "F-43m", "property": "relaxed structure and formation energy", "method": {"name": "r²SCAN", "program": "dft", "known_error": "On alloys and other crystals with few anions or none in our tests, it missed measured formation enthalpies by 0.05 eV per atom and volumes by 1.5% on average. Its competing phases and elements may have used any of our builds. Put on one zero, their energies agreed within 0.13 meV per atom in nine of ten, but about one magnetic run in fifty ended in another state."}, "notes": ["A learned potential took the relaxation's first steps, and DFT finished it. No distortion of lower symmetry was looked for, except any that an order of spins or orbitals brings, so the crystal may be unstable against one.", "The values with spin–orbit coupling rest on a further run, with no atom moved. All the others leave it out.", "The hull is built from a list of measured and predicted phases of these elements, in the same method. Most of those were relaxed by a learned potential and then loosely by DFT, which in a few left the potential's cell as it was.", "In our tests the cohesive energies of 22 transition metals missed by 0.4 eV per atom on average, and a compound carries its elements' errors in proportion.", "The formation energy is relative to bcc V, fcc Ir, fcc Cu and α-Ga.", "Our list of phases has no other structure of this formula, so none was compared.", "In an intermetallic compound, boride, carbide or silicide of a transition metal, the gap in r²SCAN can be too wide as well as too narrow."], "caution": "Some of these results are doubtful; see the notes after them.", "structure": {"cell": {"a": 5.973}, "sites": [["V", "4a", 0, 0, 0], ["Ir", "4c", 0.25, 0.25, 0.25], ["Cu", "4d", 0.75, 0.75, 0.75], ["Ga", "4b", 0.5, 0.5, 0.5]], "relaxed_in": "r²SCAN", "before_relaxation": {"source": "a calculated one from the Alexandria database", "space_group": "F-43m", "cell": {"a": 6.029}, "sites": [["V", "4a", 0, 0, 0], ["Ir", "4c", 0.25, 0.25, 0.25], ["Cu", "4d", 0.75, 0.75, 0.75], ["Ga", "4b", 0.5, 0.5, 0.5]]}}, "values": {"formation_energy_eV_per_atom": -0.333, "energy_above_hull_meV_per_atom": 74, "cohesive_energy_eV_per_atom": 4.97, "band_gap_eV": 0.1, "gap_is_direct": false, "least_direct_gap_eV": 0.75, "density_g_per_cm3": 11.73, "volume_Å3_per_atom": 13.32, "magnetic_order": "none", "formation_energy_with_spin_orbit_eV_per_atom": -0.329, "band_gap_with_spin_orbit_eV": 0.06, "least_direct_gap_with_spin_orbit_eV": 0.7, "dimensions_of_bonding": 3, "is_polar": false, "nearest_neighbours_Å": {"Ir–Ga": 2.59, "V–Cu": 2.59, "V–Ir": 2.59}, "neighbours": {"V": "4 Ir at 2.59 Å, 4 Cu at 2.59 Å and 6 Ga at 2.99 Å", "Ir": "4 V at 2.59 Å, 4 Ga at 2.59 Å and 6 Cu at 2.99 Å", "Cu": "4 V at 2.59 Å, 4 Ga at 2.59 Å and 6 Ir at 2.99 Å", "Ga": "4 Ir at 2.59 Å, 4 Cu at 2.59 Å and 6 V at 2.99 Å"}, "lowest_mixture_of_other_formulas": [{"formula": "Ir3Ga5", "space_group": "P-4n2", "share_of_atoms": 0.32, "formation_energy_eV_per_atom": -0.517, "structure_is_from": "the Materials Project"}, {"formula": "Cu5Ga", "space_group": "P-62m", "share_of_atoms": 0.3, "formation_energy_eV_per_atom": -0.075, "structure_is_by_analogy": true}, {"formula": "V3Ir", "space_group": "Pm-3n", "share_of_atoms": 0.24, "formation_energy_eV_per_atom": -0.563, "structure_is_from": "the Materials Project"}, {"formula": "VIr", "space_group": "Cmmm", "share_of_atoms": 0.14, "formation_energy_eV_per_atom": -0.605, "structure_is_from": "the Materials Project"}], "energy_above_that_mixture_meV_per_atom": 74}, "notes_on_the_results": {"notes": ["With a gap as narrow as this crystal's, r²SCAN can put the wrong valley lowest, as it does in Ge.", "No lower state came from starting with parallel or opposed spins.", "The band gap is indirect, from L to X. The least direct gap lies at a point near k = (0.6, 0.6, 0). Here k is in the reciprocal axes of the conventional cell."]}, "run_times": {"relaxation_and_ground_state": ["The learned potential PET-OMat, first guess at the structure, which DFT may not use (4 atoms): 6 s on 4 vCPUs (AMD EPYC).", "r²SCAN single point, 10 runs: from 5 s (4 atoms, 6×6×6 k-mesh, spin-polarised) to 48 s (8 atoms, 432 k-points, spin-polarised, light settings) on 4 vCPUs, summing to 2.6 min.", "r²SCAN relaxation, 2 runs (4 atoms): 6 s (7×7×7 k-mesh, 5 steps) and 18 s (16×16×16 k-mesh, 2 steps) on 4 vCPUs.", "r²SCAN single point with band energies, 3 runs (4 atoms, 9×9×9 k-mesh): from 6 s (bands at 16 k-points) to 13 s (bands at 145 k-points) on 4 vCPUs, summing to 27 s.", "r²SCAN+SOC single point with band energies (4 atoms, 8×8×8 k-mesh, bands at 10 k-points): 9 s on 4 vCPUs (Intel Xeon).", "Together these used 15 vCPU-minutes."]}}